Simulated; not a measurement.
{"formula": "MnRhAsO6", "space_group": "P-31c", "property": "phonon spectrum", "method": {"name": "harmonic phonons by finite displacements in r²SCAN+U", "program": "Our DFT code for the forces and phonopy 4.13 for the interpolation, with our own scripts for the force constants and sums", "known_error": "In our tests of r²SCAN, 11 of 136 crystals with a measured structure had an imaginary mode, and in 7 crystals whose lowest mode was at 20i to 73i cm⁻¹, VASP's lay within 9 cm⁻¹ of it."}, "notes": ["The force constants are from frozen waves at 4 distinct wavevectors, on a superlattice that is at least 9 Å across.", "The electrons are smeared by 0.15 eV, which weakens any anomaly that comes from the Fermi surface.", "The zone's boundary is listed only where a wave doubles the cell.", "The forces are those of its calculated ferrimagnetic order at 0 K.", "r²SCAN can invent an imaginary mode in a magnetic metal: in our test it gave a stable ferromagnet (hcp Co) a large one, in two programs.", "The k-points can move a metal's low modes far: in our tests a denser mesh raised one by half in one metal, and made a large imaginary one real in another.", "The dispersion's lines are in the reciprocal axes of the conventional cell, and run from Γ up to the wave that doubles the primitive cell. A point with * is interpolated, which is least sure for the lowest branches, and can make a real mode imaginary. On a superlattice under 10 Å across, a low mode with * can be off by half or more, as one was in our test of HfVGe.", "A negative frequency is an imaginary one.", "The remaining notes are on the crystal's structure and ground state.", "r²SCAN+U can choose the wrong magnetic order, or give one to a crystal that really has none."], "caution": "Some of these results are doubtful; see the notes after them.", "values": {"has_imaginary_modes": true, "most_imaginary_frequency_cm-1": -115, "most_imaginary_at": "M", "highest_frequency_cm-1": 673, "optical_frequencies_at_gamma_cm-1": [-77, -77, 87, 161, 187, 189, 189, 190, 207, 233, 233, 245, 245, 279, 279, 287, 304, 323, 323, 335, 335, 364, 364, 376, 379, 379, 407, 424, 424, 465, 465, 475, 475, 476, 528, 543, 543, 567, 567, 582, 582, 588, 588, 588, 601, 603, 614, 628, 648, 662, 662], "frequencies_at_zone_boundary_cm-1": {"M": [-115, 120, 123, 126, 141, 143, 174, 176, 179, 184, 201, 215, 221, 229, 237, 245, 251, 260, 282, 286, 291, 292, 306, 320, 351, 357, 359, 380, 401, 420, 429, 460, 483, 488, 500, 510, 512, 521, 536, 537, 547, 553, 564, 578, 578, 592, 607, 613, 620, 625, 642, 655, 655, 667], "A": [-38, -38, -38, -38, 75, 75, 181, 181, 196, 196, 213, 213, 213, 213, 259, 259, 259, 259, 290, 290, 331, 331, 331, 331, 371, 371, 371, 371, 391, 391, 469, 469, 469, 469, 484, 484, 484, 484, 502, 502, 565, 565, 565, 565, 599, 599, 607, 607, 639, 639, 641, 641, 641, 641], "L": [78, 78, 122, 122, 143, 143, 177, 177, 188, 188, 200, 200, 234, 234, 243, 243, 247, 247, 279, 279, 293, 293, 328, 328, 347, 347, 362, 362, 410, 410, 462, 462, 471, 471, 502, 502, 520, 520, 528, 528, 556, 556, 563, 563, 582, 582, 614, 614, 638, 638, 645, 645, 656, 656]}, "dispersion_cm-1": {"(ζ, 0, 0)": {"ζ = 0": [-77, -77, 0, 0, 0, 87, 161, 187, 189, 189, 190, 207, 233, 233, 245, 245, 279, 279, 287, 304, 323, 323, 335, 335, 364, 364, 376, 379, 379, 407, 424, 424, 465, 465, 475, 475, 476, 528, 543, 543, 567, 567, 582, 582, 588, 588, 588, 601, 603, 614, 628, 648, 662, 662], "ζ = 1/4*": [-66, 77, 82, 109, 127, 139, 159, 171, 171, 193, 208, 209, 211, 214, 243, 248, 257, 270, 284, 289, 316, 320, 329, 341, 342, 348, 361, 372, 406, 409, 459, 462, 466, 474, 478, 493, 495, 501, 508, 536, 556, 559, 559, 581, 585, 588, 603, 615, 618, 634, 645, 648, 654, 665], "ζ = 1/2": [-115, 120, 123, 126, 141, 143, 174, 176, 179, 184, 201, 215, 221, 229, 237, 245, 251, 260, 282, 286, 291, 292, 306, 320, 351, 357, 359, 380, 401, 420, 429, 460, 483, 488, 500, 510, 512, 521, 536, 537, 547, 553, 564, 578, 578, 592, 607, 613, 620, 625, 642, 655, 655, 667]}, "(ζ, ζ, 0)": {"ζ = 0": [-77, -77, 0, 0, 0, 87, 161, 187, 189, 189, 190, 207, 233, 233, 245, 245, 279, 279, 287, 304, 323, 323, 335, 335, 364, 364, 376, 379, 379, 407, 424, 424, 465, 465, 475, 475, 476, 528, 543, 543, 567, 567, 582, 582, 588, 588, 588, 601, 603, 614, 628, 648, 662, 662], "ζ = 1/3*": [108, 108, 133, 139, 140, 140, 153, 153, 176, 178, 210, 210, 227, 227, 241, 243, 243, 252, 282, 282, 308, 308, 320, 331, 333, 333, 367, 367, 397, 419, 445, 445, 472, 481, 511, 511, 518, 526, 531, 531, 551, 551, 565, 565, 578, 589, 604, 604, 640, 652, 652, 652, 652, 656], "ζ = 1/2": [-115, 120, 123, 126, 141, 143, 174, 176, 179, 184, 201, 215, 221, 229, 237, 245, 251, 260, 282, 286, 291, 292, 306, 320, 351, 357, 359, 380, 401, 420, 429, 460, 483, 488, 500, 510, 512, 521, 536, 537, 547, 553, 564, 578, 578, 592, 607, 613, 620, 625, 642, 655, 655, 667]}, "(0, 0, ζ)": {"ζ = 0": [-77, -77, 0, 0, 0, 87, 161, 187, 189, 189, 190, 207, 233, 233, 245, 245, 279, 279, 287, 304, 323, 323, 335, 335, 364, 364, 376, 379, 379, 407, 424, 424, 465, 465, 475, 475, 476, 528, 543, 543, 567, 567, 582, 582, 588, 588, 588, 601, 603, 614, 628, 648, 662, 662], "ζ = 1/4*": [-64, -64, -16, -16, 43, 87, 171, 185, 187, 196, 196, 206, 228, 228, 248, 248, 273, 273, 286, 300, 326, 326, 334, 334, 365, 365, 376, 376, 381, 402, 441, 441, 467, 467, 474, 474, 484, 520, 525, 525, 566, 566, 567, 567, 593, 601, 603, 612, 616, 616, 631, 645, 657, 657], "ζ = 1/2": [-38, -38, -38, -38, 75, 75, 181, 181, 196, 196, 213, 213, 213, 213, 259, 259, 259, 259, 290, 290, 331, 331, 331, 331, 371, 371, 371, 371, 391, 391, 469, 469, 469, 469, 484, 484, 484, 484, 502, 502, 565, 565, 565, 565, 599, 599, 607, 607, 639, 639, 641, 641, 641, 641]}}, "density_of_states": {"bin_width_cm-1": 40, "percent_of_modes": [0, 1, 3, 5, 9, 7, 8, 6, 9, 4, 3, 7, 7, 7, 8, 7, 7], "percent_imaginary": 1.2}, "mean_frequency_cm-1": null, "zero_point_energy_meV_per_atom": null, "vibrational_entropy_J_per_K_mol_atoms": null, "isochoric_heat_capacity_J_per_K_mol_atoms": null}, "structure": {"cell": {"a": 4.938, "c": 8.734}, "sites": [["Mn", "2b", 0, 0, 0], ["Rh", "2c", "1/3", "2/3", 0.25], ["As", "2d", "2/3", "1/3", 0.25], ["O", "12i", 0.0186, 0.3624, 0.6328]], "relaxed_in": "r²SCAN+U (U = 1.7 eV on Mn)", "starting_structure": "a calculated one from the Alexandria database"}, "ground_state": {"method": "r²SCAN+U", "program": "our DFT code", "energy_above_hull_meV_per_atom": 93, "magnetic_order": "ferrimagnetic", "kind_of_order_is_decided_in_this_method": false}, "notes_on_the_results": {"notes": ["The imaginary modes weren't calculated again with more k-points, although too few can make one where the bands are steep.", "There are imaginary modes at 3 of the 4 wavevectors that were calculated. The lowest calculated mode is 115i cm⁻¹ at M. It has 55% of its kinetic energy on O, 30% on Rh and 15% on As. O moves furthest. So the crystal, as calculated, would distort at 0 K, unless zero-point motion prevents it. Heat can make such a structure stable, which harmonic phonons can't show.", "The sums over the modes don't count as values, since they need every mode to be real. With every imaginary mode, which is 1.2% of all, taken as a real one of the same size, the sums over the zone give a mean frequency of 383 cm⁻¹, a zero-point energy of 71.3 meV per atom, and at 298 K an entropy of 17.1 and a heat capacity of 18.5 J/(K·mol of atoms).", "It's calculated as a metal, without LO–TO splitting, so if the real crystal has a gap, the top of each band of modes may be too low.", "The remaining notes are on the crystal's structure and ground state.", "The crystal comes out as a metal with its U, which suits insulators: a U favours moments, and an order of charges or orbitals that would open a gap can be missed.", "The ground state leaves out spin–orbit coupling, which is strong on Rh, and can change or remove the moments, and with them the order and any gap."]}, "run_times": {"this_property": ["Our DFT code, r²SCAN+U single point, 48 runs (spin-polarised): from 20 s (18 atoms, 384 k-points) to 2.8 min (36 atoms, 192 k-points) on 16 vCPUs (AMD EPYC), summing to 96 min.", "phonopy, phonon spectrum and thermal properties from given force constants (18 atoms): 2 s on 4 vCPUs (AMD EPYC).", "phonopy, phonon density of states from given force constants (18 atoms): 2 s on 4 vCPUs (AMD EPYC).", "phonopy, phonon dispersion from given force constants (18 atoms): 2 s on 4 vCPUs (AMD EPYC).", "Together these used 26 vCPU-hours."]}}